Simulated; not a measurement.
{"formula": "MgZn3S4", "space_group": "I-42m", "property": "point defect", "of": {"defect": "Mg on Zn's site", "site": ["Zn", "4d", 0, 0.5, 0.25]}, "method": {"name": "HSE06 supercell at one k-point, with the atoms held where r²SCAN left them after a search in PBEsol, and corrected for its size", "program": "VASP 6.6.1, with our DFT code for the band gap and the permittivities, and pydefect 0.10.1 for the correction"}, "notes": ["VASP then ran HSE06 on one of the defect's structures and on the perfect cell, with the atoms held. Those are the states that were stable in r²SCAN or might become so, and the hybrid hasn't tested any other charge. The valence-band top is the perfect cell's highest level, moved by r²SCAN's step from its k-point to the true top, and the gap of 3.6 eV is HSE06's by our DFT code.", "An electron that might trap itself beside it wasn't sought. Only the nearest neighbours are listed, so longer bonds may be left out.", "The remaining notes are on the crystal's structure and ground state.", "The gap in r²SCAN is typically 20 to 30% too narrow, by our tests."], "caution": "Some of these results are doubtful; see the notes after them.", "structure": {"cell": {"a": 5.459, "c": 10.907}, "sites": [["Mg", "2a", 0, 0, 0], ["Zn", "2b", 0, 0, 0.5], ["Zn", "4d", 0, 0.5, 0.25], ["S", "8i", 0.2423, 0.2423, 0.3718]], "relaxed_in": "r²SCAN", "starting_structure": "a calculated one from the Alexandria database"}, "values": {"host_band_gap_eV": 3.62, "stable_charges": [0], "transition_levels": []}, "ground_state": {"method": "r²SCAN", "program": "our DFT code", "energy_above_hull_meV_per_atom": 17, "magnetic_order": "none"}, "notes_on_the_results": {"notes": ["Charges from +2 to −2 were calculated, in a supercell of 48 atoms whose images lie 10.2 Å apart. There, at one mean-value k-point, away from Γ, VASP relaxed 17 defect structures with PBEsol, and then, with r²SCAN, the best at each charge that the defect held. A relaxation stops, often at its first step in the second functional, once it is predicted to gain under 4 meV more in the first or 8 meV in the second, and that gain is counted. One that runs out of steps may have up to 50 meV left. The size correction (after Kumagai and Oba) uses a static permittivity of 7.9 to 8.0 by axis. Of two sites it is on the one that is lowest at a charge of 0, by 0.05 eV in PBEsol. Its other charges were started only there, and on another site its levels may differ.", "The defect is neutral at every Fermi level, with no level found in the gap. No positive state was found to be stable in the gap. No negative state was found to be stable in the gap.", "Counting from the valence-band top, the study from r²SCAN's energies, in the same gap, has no level in the gap.", "At a charge of 0, it has 4 S at 2.41 Å, where Zn had 4 S at 2.34 Å.", "HSE06 often makes so wide a gap too narrow, by a few tenths of an eV or, in the widest, by over 2 eV, so levels may lie further from one edge or both than is given, and one just inside the true gap may be missed."], "on_the_method": {"known_error": "This sort of defect wasn't checked systematically, but donors' levels deeper than 0.1 eV were 0.3 eV from measured ones on average, and anion vacancies' 0.5 eV."}}, "run_times": {"this_property": ["Our DFT code, r²SCAN single point (8 atoms, 75 k-points): 7 s on 4 vCPUs (AMD EPYC).", "Our DFT code, HSE06 single point (8 atoms, 75 k-points): 20 s on 16 vCPUs (AMD EPYC).", "Our DFT code, r²SCAN single point with band energies (8 atoms, 147 k-points, bands at 4 k-points): 10 s on 4 vCPUs (AMD EPYC).", "Our DFT code, r²SCAN DFPT Γ-point phonons, permittivity and Born charges with their ground state (8 atoms, 5×5×5 k-mesh, further k-points of its own for the field's response): 21 s on 16 vCPUs (AMD EPYC).", "pydefect, finite-size charge corrections, 15 runs: 2 to 4 s each on 4 vCPUs (Intel Xeon), summing to 35 s.", "Its runs, timed or not, include those on the perfect crystal, and the semilocal search for the defect's structures."]}}